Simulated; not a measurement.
{"title": "HF breaking the Si–Si chain bond of (*Si)(*SiH)Si(OH)₂, on Si(110), with one H on each top Si atom (after 1 H₂O)", "sort": "cleavage of a chain bond", "process": "chemical etching, by neutral molecules or atoms in a vacuum, with no ions, light or solvent", "equation": "(*Si)(*SiH)Si(OH)₂ + HF(g) → (*Si)SiF(OH)₂ + *SiH₂", "notation": "A star marks an atom that is bound to the rest of the solid, a dot a dangling bond, and (g) one molecule or atom in the gas.", "surface": "Si(110), with one H on each top Si atom. On the reacting Si atom, OH took the place of H. The surface had already been through (*Si)(*SiH)₂Si(OH) + H₂O(g) → (*Si)(*SiH)Si(OH)₂ + *SiH₂. Each earlier step gave the lowest such product that a search found, whatever its barrier.", "molecules": ["HF, hydrogen fluoride"], "series": [{"series": "A molecule breaks one of a surface atom's bonds (the proton's relay: none; the surface: Si(110), with one H on each top Si atom; the site: 1; the bond: to *SiH (a chain bond); the atom's end groups: (OH)₂; the atom's bonds to the solid: 2; the earlier steps: 1 × H₂O)", "what_changes": "the etchant", "here": "HF"}, {"series": "A molecule breaks one of a surface atom's bonds (the etchant: HF; the proton's relay: none; the surface: Si(110), with one H on each top Si atom; the site: 1; the atom's end groups: (OH)₂; the atom's bonds to the solid: 2; the earlier steps: 1 × H₂O; the kind of bond: one to the solid)", "what_changes": "the bond", "here": "to *SiH (a chain bond)"}, {"series": "A molecule breaks one of a surface atom's bonds (the etchant: HF; the proton's relay: none; the atom's end groups: (OH)₂; the atom's bonds to the solid: 2; the earlier steps: 1 × H₂O; the kind of bond: one to the solid)", "what_changes": "the surface and its site, and where an atom has unlike bonds the one that breaks", "here": "Si(110), with one H on each top Si atom; site 1; (*Si)(*SiH)Si(OH)₂; bond to *SiH (a chain bond)"}, {"series": "A molecule breaks one of a surface atom's bonds (the etchant: HF; the proton's relay: none; the surface: Si(110), with one H on each top Si atom; the site: 1; the atom's end groups at first: (OH); the kind of bond: one to the solid; the earlier steps' gas: H₂O)", "what_changes": "the number of earlier steps on that atom, and where an atom has unlike bonds the one that breaks", "here": "1, (*Si)(*SiH)Si(OH)₂, bond to *SiH (a chain bond)"}], "method": {"slab": "The slab was cut from the bulk crystal, with 5 atomic layers and an H-capped back. The lowest layer and its H are held. For this record DFT relaxed all but the 24 held atoms of the slab's 88 (Si₆₀H₂₆O₂), in a periodic cell of 11.53 by 10.87 Å at 90° (1.25 nm²) that is 25 Å high. The cell's sides and the held atoms' places were set beforehand, with our DFT code, another plane-wave PAW code.", "dft": "Plane-wave PAW DFT in VASP 6.6.1, with a cutoff of 500 eV, a 2×2 mesh of k-points shifted from Γ by 0.5 and 0.5 of a step, Gaussian smearing of 0.01 eV and a dipole correction. Each gas is one molecule in a box, at the same cutoff. The PAW datasets are VASP's F_GW_new, H_GW, O_GW_new and Si, whose projectors are applied in real space on slabs. Structures were converged on r²SCAN+rVV10's own forces, to 0.03 eV/Å unless a doubt says otherwise, by our optimiser, in which a learned potential only chooses the next point. Each energy is then a single point from a fresh start, with its total moment held at a whole number. Where a closed shell on a slab had orbitals that polarise easily, or a narrow gap, a start with opposed moments was tried too, and a triplet if that won, if the gap was narrow or, in r²SCAN+rVV10, if one atom had filled and empty levels close together. A molecule with a small gap was tried at other total moments. Other methods began from r²SCAN+rVV10's moments, and on a slab kept an open shell's total. The lowest state is given, and that search can miss a lower one. The values in HSE06-D3(BJ), rev-vdW-DF2 and RPBE are such single points on r²SCAN+rVV10's structures, and not those methods' own minima or saddles. RPBE has no dispersion term, so can put a state that dispersion binds, as it does a large adsorbed molecule, far too high. Short launches in RPBE start each run, seed its spins, and print the charges of r²SCAN+rVV10's orbitals, which they then hold still. Their energies and forces, of which VASP can warn, aren't used. HSE06's exact exchange is on VASP's coarser grid (PRECFOCK = Fast), which by an estimate puts about 1% of such cases off by 0.02 to 0.05 eV, or over 10% of a small value.", "search": "Paths were searched with the potential PET-MAD (PET-MAD-S 1.6, learned from r²SCAN without spin), with D3(BJ) added. From 1 choice of reacting atoms it relaxed 99 poses with the bonds half made, tried to climb from 5 of them to saddles, and drove the bonds from 10 other starts, and found 9 paths, repeats included. 3 of the lowest paths were then tried in DFT. The record gives one that runs downhill from the gas if there is one, and otherwise the lowest, preferring those without side reactions. Each saddle has a negative curvature in DFT, and was followed down on both sides. A lower path, or another reaction altogether, may exist. Any barrier between the gas and the path's start wasn't searched for in DFT. Beside those counts, a second search from 26 new starts, with another learned potential, offered DFT one further path. The path that is given came from it. The lowest product was also sought by a second search, from new starts.", "clusters": "A value “on a cluster” is the slab's in HSE06-D3(BJ), plus the named method's less HSE06-D3(BJ)'s on H17FO2Si6, which is cut from each structure around the reacting atoms, with H on its 10 cut bonds. A gas is its own cluster. Those runs are PySCF's, all-electron and scalar-relativistic (X2C), with density fitting and no counterpoise correction. The functionals are in x2c-TZVPPall with added diffuse functions, and the VV10 and rVV10 terms are evaluated on densities that were converged without them. CCSD(T) is on restricted Hartree–Fock orbitals in x2c-TZVPPall, with a frozen core, and without the empty natural orbitals that MP2 and HSE06 hardly fill. MP2 adds those orbitals and the step to x2c-QZVPPall with diffuse functions, without extrapolating. Whatever the cluster leaves out, such as most of a molecule's binding by dispersion, stays the hybrid's. As a test of the cut, the change from r²SCAN+rVV10 to HSE06-D3(BJ) in the barrier differs by 0.00 eV between cluster and slab, or 0% of that value. In six steps of deposition, ωB97M-V's values on a cluster lay a mean 0.07 eV (6%) from its values on the whole slab in our DFT code, mostly binding more, and 0.19 eV (25%) for one adsorption.", "zero_point_terms": "They are harmonic, from the vibrations of 13 atoms at and around the reacting bonds, with all the others held. DFT's are from central differences of 0.03 Å, which soften the turning of an X–H, so that a free H₂'s or HF's reads up to about 200i cm⁻¹. "}, "known_errors": ["Where 17 saddles from the same search were set against experiments, mostly for small molecules on silicon and metals, r²SCAN+rVV10's energy from the gas was off by 0.38 eV on average (70% of their mean size), and too low in 16. Against seven measured activation energies of eliminations from silanes, halodisilanes and germanes in the gas, r²SCAN+rVV10 with zero-point terms was off by 0.18 eV on average (8%), and missed our mark on the changes between like reactions (0.28 eV off, or about 100% of their mean size). On those molecules ωB97M-V (7%) and CCSD(T) (5%) met our marks. The highest step of one atom's removal didn't predict the measured activation energies of eight whole etches of Si and SiO₂, and missed our mark. Three of those, all by halogens or their atoms, had a stage for which no path to a stable product was found, and the other five were off by 0.8 eV on average (about 80%). These checks, and any counts of repeated searches, are from calculations in our DFT code, another code. The quickest 26 of 28 steps that were searched afresh in both codes had the same sort of outcome, though in one a search found only a part of the path. Their r²SCAN+rVV10 barriers and other energies differed by a mean 0.018 eV (under 2%), and by at most 0.05 eV but for two reaction energies (0.13 and 0.28 eV), whose searches probably found different products. The other 2 weren't compared.", "In a random 44 steps with a whole barrier, a harder search from another seed moved that by a mean 0.04 eV (3%), and lowered no highest saddle by over 0.05 eV, but in two it found only a barrier 0.3 or 0.5 eV (5 or 48%) higher. Of eight with a partial or stray path, it lowered one by 1.05 eV (75% of those barriers' mean). Of 11 with no barrier, it gave a saddle in one. ", "Energies are electronic ones, extrapolated to no smearing, with no zero-point, thermal or entropy terms and no spin–orbit coupling. They hold for this slab and coverage, and the slab's size wasn't varied for this case.", "A surface that earlier steps prepared may not be in its lowest form. ", "An earlier step can leave the site far uphill, by up to 4 eV on diamond and SiC and about 1 eV on H-ended (110) faces of Si and Ge. The next step can relieve that strain, which may then be half or more of its reaction energy."], "reacting_bonds": {"mechanism_searched": "The reacting Si atom gains F, and the Si atom from which it parts gains H.", "site_and_mechanism": "directly", "bonds_to_form": ["Si49–F89", "Si58–H90"], "bonds_to_break": ["F89–H90", "Si49–Si58"]}, "outcome": "One saddle was found on the path.", "values": [{"quantity": "barrier", "definition": "The energy of the saddle less that of the adsorbed complex. The path itself starts 0.38 eV above the latter, and no barrier between those two was calculated.", "eV": {"r²SCAN+rVV10": 1.6, "CCSD(T) on a cluster": 1.93, "HSE06-D3(BJ)": 1.79, "rev-vdW-DF2": 1.57, "RPBE": 1.72, "ωB97M-V on a cluster": 1.8}, "agreement": "The slab's 3 methods with dispersion span 0.22 eV, or 14% of r²SCAN+rVV10's value.", "zero_point_term_to_add_eV": {"r²SCAN+rVV10": -0.16}}, {"quantity": "saddle's energy from the gas", "definition": "The energy of the saddle less that of the reactants apart. It's negative where the saddle lies below the gas's level.", "eV": {"r²SCAN+rVV10": 1.03, "CCSD(T) on a cluster": 1.47, "HSE06-D3(BJ)": 1.26, "rev-vdW-DF2": 1.04, "RPBE": 1.43, "ωB97M-V on a cluster": 1.3}, "agreement": "The slab's 3 methods with dispersion agree on the sign, and span 0.23 eV, or 22% of r²SCAN+rVV10's value. RPBE, without dispersion, has the same sign as r²SCAN+rVV10.", "zero_point_term_to_add_eV": {"r²SCAN+rVV10": -0.07}}, {"quantity": "reverse barrier", "definition": "The energy of the saddle less that of the path's end.", "eV": {"r²SCAN+rVV10": 1.67, "CCSD(T) on a cluster": 2.04, "HSE06-D3(BJ)": 1.72, "rev-vdW-DF2": 1.52, "RPBE": 1.41, "ωB97M-V on a cluster": 1.96}, "agreement": "The slab's 3 methods with dispersion span 0.20 eV, or 12% of r²SCAN+rVV10's value.", "zero_point_term_to_add_eV": {"r²SCAN+rVV10": -0.11}}, {"quantity": "adsorption energy", "definition": "The energy of the adsorbed complex less that of the reactants apart. It's negative where the gas binds, before it reacts. Only places near the reacting sites were searched.", "eV": {"r²SCAN+rVV10": -0.57, "CCSD(T) on a cluster": -0.46, "HSE06-D3(BJ)": -0.53, "rev-vdW-DF2": -0.54, "RPBE": -0.28, "ωB97M-V on a cluster": -0.49}, "agreement": "The slab's 3 methods with dispersion agree on the sign, and span 0.04 eV, or 7% of r²SCAN+rVV10's value. RPBE, without dispersion, has the same sign as r²SCAN+rVV10.", "zero_point_term_to_add_eV": {"r²SCAN+rVV10": 0.09}}, {"quantity": "reaction energy", "definition": "The energy of the path's end less that of the reactants apart. It's negative where the step releases energy. The product is the minimum in which this path ends, and may not be the lowest.", "eV": {"r²SCAN+rVV10": -0.65, "CCSD(T) on a cluster": -0.57, "HSE06-D3(BJ)": -0.46, "rev-vdW-DF2": -0.48, "RPBE": 0.02, "ωB97M-V on a cluster": -0.66}, "agreement": "The slab's 3 methods with dispersion agree on the sign, and span 0.19 eV, or 29% of r²SCAN+rVV10's value.", "zero_point_term_to_add_eV": {"r²SCAN+rVV10": 0.04}}, {"quantity": "reaction energy to the lowest product found", "definition": "The same equation's energy, to the lowest product of a separate search over sites and conformers, which a learned potential proposed and DFT relaxed. No path to that product was calculated. This case's series take this value. Its route or site: directly. In it Si49 is bonded to F89, O86, O84 and Si46; Si58 is bonded to H90, H81, Si40 and Si51; F89 is bonded to Si49; H90 is bonded to Si58.", "eV": {"r²SCAN+rVV10": -0.91, "HSE06-D3(BJ)": -0.71, "rev-vdW-DF2": -0.73, "RPBE": -0.17}, "agreement": "The slab's 3 methods with dispersion agree on the sign, and span 0.20 eV, or 22% of r²SCAN+rVV10's value. RPBE, without dispersion, has the same sign as r²SCAN+rVV10."}], "rate_constants": {"about": "log₁₀ of rates in s⁻¹ over one saddle at one site, by harmonic transition-state theory. Each takes its method's energies, and r²SCAN+rVV10's quantum vibrations of the atoms that the zero-point terms cover, with those under 50 cm⁻¹ raised to that. The spread is that of the methods with dispersion. It isn't the whole error, since tunnelling, other paths, anharmonic motion and the other atoms' entropy are left out. None is given where a barrier is too low for the theory, or from a molecule that the method binds by under 3kT. They haven't been checked against measurements, and aren't rates of growth or etching.", "tables": [{"of": "From the gas over the saddle. It's for a free site and an ideal gas at 1 Torr, and holds while adsorbed molecules mostly desorb again. None is given where they would mostly fill the site.", "rates": [{"celsius": 25, "log10_per_second": {"r²SCAN+rVV10": -13.4, "CCSD(T) on a cluster": -20.8, "HSE06-D3(BJ)": -17.3, "rev-vdW-DF2": -13.5, "RPBE": -20.2, "ωB97M-V on a cluster": -18.0}, "spread_in_decades": 7.4}, {"celsius": 250, "log10_per_second": {"r²SCAN+rVV10": -6.5, "CCSD(T) on a cluster": -10.7, "HSE06-D3(BJ)": -8.7, "rev-vdW-DF2": -6.6, "RPBE": -10.4, "ωB97M-V on a cluster": -9.1}, "spread_in_decades": 4.2}, {"celsius": 600, "log10_per_second": {"r²SCAN+rVV10": -2.7, "CCSD(T) on a cluster": -5.3, "HSE06-D3(BJ)": -4.1, "rev-vdW-DF2": -2.8, "RPBE": -5.0, "ωB97M-V on a cluster": -4.3}, "spread_in_decades": 2.6}]}, {"of": "From the adsorbed complex over the saddle. The molecule can desorb instead, so this doesn't rank gases by how readily they react.", "rates": [{"celsius": 25, "log10_per_second": {"r²SCAN+rVV10": -12.2, "CCSD(T) on a cluster": -17.8, "HSE06-D3(BJ)": -15.4, "rev-vdW-DF2": -11.7, "RPBE": -14.2, "ωB97M-V on a cluster": -15.5}, "spread_in_decades": 6.1}, {"celsius": 250, "log10_per_second": {"r²SCAN+rVV10": -1.6, "CCSD(T) on a cluster": -4.8, "HSE06-D3(BJ)": -3.4, "rev-vdW-DF2": -1.3, "RPBE": -2.7, "ωB97M-V on a cluster": -3.5}, "spread_in_decades": 3.5}, {"celsius": 600, "log10_per_second": {"r²SCAN+rVV10": 4.2, "CCSD(T) on a cluster": 2.2, "HSE06-D3(BJ)": 3.1, "rev-vdW-DF2": 4.3, "RPBE": null, "ωB97M-V on a cluster": 3.0}, "spread_in_decades": 2.1}]}, {"of": "Backwards from the path's end over the saddle.", "rates": [{"celsius": 25, "log10_per_second": {"r²SCAN+rVV10": -13.9, "CCSD(T) on a cluster": -20.1, "HSE06-D3(BJ)": -14.7, "rev-vdW-DF2": -11.3, "RPBE": -9.5, "ωB97M-V on a cluster": -18.8}, "spread_in_decades": 8.8}, {"celsius": 250, "log10_per_second": {"r²SCAN+rVV10": -2.4, "CCSD(T) on a cluster": -5.9, "HSE06-D3(BJ)": -2.8, "rev-vdW-DF2": -0.9, "RPBE": 0.2, "ωB97M-V on a cluster": -5.2}, "spread_in_decades": 5.0}, {"celsius": 600, "log10_per_second": {"r²SCAN+rVV10": 3.8, "CCSD(T) on a cluster": 1.7, "HSE06-D3(BJ)": 3.6, "rev-vdW-DF2": 4.7, "RPBE": 5.3, "ωB97M-V on a cluster": 2.1}, "spread_in_decades": 3.0}]}]}, "states": {"about": "All of these are r²SCAN+rVV10's, unless a key names another method. An atom's number is its place in the cell, and a bonded neighbour is any atom within about 1.3 times the sum of the covalent radii, which at a saddle can be a mere contact. Energies count from the surface before the step, with any arriving gas far away. An imaginary wavenumber is from DFT's curvature along a direction that the optimiser's model gave, so its size is roughly a lower limit. Stiff vibrations are the harmonic ones above 1300 cm⁻¹, of the atoms around the reacting bonds alone. A slab's gap and edges are those of the whole thin slab at its k-points, surface states and underside included, so they aren't the material's own. Those points omit Γ, so they can overstate even the slab's gap, and serve only to compare states. Where a molecule has no bound empty level, its LUMO is a state of its box. The dipole is the whole cell's, and is positive where its positive end is on top. Bader's charges are left out where their basins were doubtful, and on a slab with covalent bonds between like atoms, where their signs can mislead. Hirshfeld's are on another scale, and are usually several times smaller. ", "in_order": [{"state": "the surface before the step", "is": "a minimum", "lengths_Å": {"Si49–Si58": 2.37}, "stiff_vibrations_per_cm": [2089, 2142, 3755, 3784], "bonded_neighbours_Å": {"Si49": "O84 1.66, O86 1.67, Si58 2.37, Si46 2.41", "Si58": "H81 1.50, Si51 2.35, Si40 2.36, Si49 2.37"}, "hirshfeld_charges_e": {"Si49": 0.29, "Si58": 0.06}, "gap_eV": {"r²SCAN+rVV10": 2.04, "HSE06-D3(BJ)": 2.48}, "band_edges_from_the_vacuum_eV": {"r²SCAN+rVV10": {"highest_filled": -5.18, "lowest_empty": -3.14}, "HSE06-D3(BJ)": {"highest_filled": -5.43, "lowest_empty": -2.95}}, "dipole_e_Å": 0.07}, {"state": "the arriving gas", "is": "a molecule of HF", "lengths_Å": {"F89–H90": 0.92}, "stiff_vibrations_per_cm": [4055], "bonded_neighbours_Å": {"F89": "H90 0.92", "H90": "F89 0.92"}, "hirshfeld_charges_e": {"F89": -0.22, "H90": 0.22}, "homo_lumo_gap_eV": {"r²SCAN+rVV10": 9.72, "HSE06-D3(BJ)": 10.73}}, {"state": "the adsorbed complex", "is": "a minimum off the path, the lowest that was found with the gas whole, which may lie at another site", "energy_eV": -0.57, "lengths_Å": {"F89–H90": 0.96, "H90–O84": 1.57, "F89–H88": 1.85}, "stiff_vibrations_per_cm": [2078, 2147, 3196, 3592, 3705], "bonded_neighbours_Å": {"O84": "H85 0.97, Si49 1.69", "H88": "O86 0.97", "F89": "H90 0.96", "H90": "F89 0.96"}, "hirshfeld_charges_e": {"O84": -0.23, "H88": 0.14, "F89": -0.21, "H90": 0.13}, "gap_eV": {"r²SCAN+rVV10": 2.04, "HSE06-D3(BJ)": 2.48}, "dipole_e_Å": -0.24}, {"state": "the path's start", "is": "a minimum", "energy_eV": -0.19, "lengths_Å": {"Si49–F89": 3.38, "Si58–H90": 2.74, "F89–H90": 0.93, "Si49–Si58": 2.37}}, {"state": "the saddle", "is": "a saddle", "energy_eV": 1.03, "lengths_Å": {"Si49–F89": 1.99, "Si58–H90": 1.81, "F89–H90": 1.15, "Si49–Si58": 2.75}, "angles_deg": {"H90–F89–Si49": 70, "Si58–Si49–F89": 75, "F89–H90–Si58": 167, "Si49–Si58–H90": 45}, "imaginary_wavenumber_per_cm": 820, "stiff_vibrations_per_cm": [1431, 2082, 2086, 3727, 3799], "bonded_neighbours_Å": {"Si49": "O84 1.64, O86 1.65, H87 1.88, F89 1.99, Si46 2.46, Si58 2.75", "Si58": "H81 1.51, H90 1.81, Si51 2.33, Si40 2.34, Si49 2.75", "F89": "H90 1.15, Si49 1.99", "H90": "F89 1.15, Si58 1.81"}, "hirshfeld_charges_e": {"Si49": 0.34, "Si58": 0.05, "F89": -0.14, "H90": 0.05}, "gap_eV": {"r²SCAN+rVV10": 1.98, "HSE06-D3(BJ)": 2.43}, "dipole_e_Å": -0.02}, {"state": "the path's end", "is": "a minimum", "energy_eV": -0.65, "lengths_Å": {"Si49–F89": 1.64, "Si58–H90": 1.49, "F89–H90": 2.29, "Si49–Si58": 3.18}, "stiff_vibrations_per_cm": [2147, 2159, 2204, 3796, 3800], "bonded_neighbours_Å": {"Si49": "F89 1.64, O86 1.65, O84 1.65, Si46 2.46", "Si58": "H81 1.49, H90 1.49, Si40 2.31, Si51 2.32", "F89": "Si49 1.64", "H90": "Si58 1.49"}, "hirshfeld_charges_e": {"Si49": 0.39, "Si58": 0.14, "F89": -0.2, "H90": -0.09}, "gap_eV": {"r²SCAN+rVV10": 2.02, "HSE06-D3(BJ)": 2.47}, "dipole_e_Å": 0.16}]}, "structures": {"about": "Positions in Å of the reacting groups and the atoms that hold them, with the vacuum along +z. The minima and saddles are r²SCAN+rVV10's. The slab is periodic in its plane, so two bonded atoms may be printed a cell apart.", "the path's start": "Si40 7.64 6.77 12.97; Si46 5.83 2.65 13.09; Si49 6.18 3.64 15.25; Si51 9.69 4.15 14.82; Si58 7.71 5.42 14.89; H81 7.80 6.33 16.09; O84 7.05 2.68 16.28; O86 4.80 3.72 16.18; H87 5.01 4.93 14.20; F89 6.25 5.46 18.10; H90 6.78 5.83 17.43", "the saddle": "Si40 7.65 6.78 12.93; Si46 5.84 2.74 13.14; Si49 5.94 3.60 15.44; Si51 9.65 4.11 14.80; Si58 7.82 5.54 14.91; H81 8.27 6.55 15.93; O84 7.00 2.70 16.32; O86 4.50 2.93 15.90; H87 4.96 5.00 14.66; F89 5.76 4.92 16.92; H90 6.51 5.31 16.14", "the path's end": "Si40 7.75 6.88 12.84; Si46 5.76 2.68 13.18; Si49 5.77 3.43 15.52; Si51 9.67 4.13 14.85; Si58 7.93 5.65 14.80; H81 7.80 6.47 16.03; O84 7.15 2.66 15.96; O86 4.39 2.64 15.96; H87 4.85 4.86 14.63; F89 5.77 4.58 16.70; H90 6.68 4.86 14.62"}, "run_times": ["relaxations with the learned potential PET-MAD and D3(BJ), 2 runs (85 to 88 atoms): 46 to 377 s each on 8 vCPUs (AMD EPYC).", "search for the lowest product with the learned potential PET-MAD and D3(BJ), 2 runs (88 to 90 atoms): 338 to 696 s each on 16 vCPUs (AMD EPYC).", "search for the step's paths with the learned potential PET-MAD and D3(BJ) (90 atoms): 2,625 s on 16 vCPUs (AMD EPYC).", "starts for a second search with the learned potential PET-MAD and D3(BJ) (90 atoms): 335 s on 8 vCPUs (AMD EPYC).", "searches for saddles and their ends with a learned potential, and not DFT (90 atoms): 52 s on one shared H100.", "single points on a second search's paths with the learned potential PET-MAD and D3(BJ) (90 atoms): 42 s on 4 vCPUs (AMD EPYC).", "first guesses at the step's saddles with the learned potential PET-MAD and D3(BJ) (90 atoms): 192 s on 16 vCPUs (Intel Xeon).", "relaxations with a learned potential, and not DFT (90 atoms): 49 s on one shared H100.", "checks of the proposed structures with the learned potential PET-MAD and D3(BJ) (90 atoms): 14 s on 8 vCPUs (AMD EPYC).", "single points of a molecule or a capped cluster in HSE06-D3(BJ), ωB97M-V, r²SCAN+rVV10, in a triple-zeta basis, in PySCF, 5 runs (2 to 26 atoms): 10 to 260 s each on 8 vCPUs (AMD EPYC).", "CCSD(T) of a molecule or a capped cluster in a triple-zeta basis, with MP2 in a quadruple-zeta one, in PySCF, 4 runs (24 to 26 atoms): 691 to 1,614 s each on 16 vCPUs (AMD EPYC).", "CCSD(T) of a molecule or a capped cluster in a triple-zeta basis, with MP2 in a quadruple-zeta one, in PySCF (2 atoms): 10 s on 8 vCPUs (AMD EPYC)."]}